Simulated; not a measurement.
{"formula": "LaPuZn2As2O2", "space_group": "P4mm", "property": "magnetic ordering temperature, exchange couplings and magnons", "method": {"name": "r²SCAN fit to collinear orders' energies, with a classical Monte Carlo", "program": "The DFT code and UppASD 6.0.2", "known_error": "Our tests had too few crystals with such spins to give its error."}, "notes": ["These values belong to the calculated collinear order, which may well not be the real one, and another order would have others.", "The couplings are from the energies of collinear orders, with the relaxed crystal held. 14 runs were made, in cells of up to 32 atoms. The k-meshes have 32 to 75 points. The order's distortion, which is averaged out of the structure, is left out of these runs too. It lowers the calculated order, so the model can understate that order's stability and its ordering temperature.", "The Curie–Weiss temperature is much rougher than an ordering temperature, and can have the wrong sign where couplings compete.", "With the same couplings, quantum spins S would have mean-field and Curie–Weiss temperatures (S + 1)/S times as large as these classical ones.", "The remaining notes are on the crystal's structure and ground state.", "A partly filled 5f shell has several states in r²SCAN, and a calculation can end in one that is up to 0.1 eV per atom above the lowest, with another gap and another ranking of the magnetic orders.", "r²SCAN puts the filled 5f levels of plutonium too high and the empty ones too low, so the real gap may be much wider than r²SCAN's.", "The ground state's two gaps alone don't show whether spin–orbit coupling has inverted the bands.", "With spin–orbit coupling a gap in r²SCAN is usually too narrow, unless the bands are inverted, so it needn't be nearer the real one than the gap without.", "r²SCAN can choose the wrong magnetic order, or give one to a crystal that really has none."], "caution": "Some of these results are doubtful; see the notes after them.", "values": {"curie_temperature_K": null}, "structure": {"cell": {"a": 4.054, "c": 9.012}, "sites": [["La", "1a", 0, 0, 0], ["Pu", "1b", 0.5, 0.5, 0.2677], ["Zn", "2c", 0.5, 0, 0.6317], ["As", "1a", 0, 0, 0.4608], ["As", "1b", 0.5, 0.5, 0.8053], ["O", "2c", 0.5, 0, 0.1395]], "relaxed_in": "r²SCAN", "starting_structure": "a calculated one from the Open Quantum Materials Database"}, "ground_state": {"method": "r²SCAN", "program": "dft", "energy_above_hull_meV_per_atom": 5, "magnetic_order": "ferromagnetic", "kind_of_order_is_decided_in_this_method": false}, "notes_on_the_results": {"notes": ["The fit is too poor for any of the figures below to be given as a value. Such a misfit comes from couplings of more than two spins, from orbitals that are filled differently in different orders, or from longer couplings than could be fitted.", "They are fitted to E = −Σ J e·e over pairs of unit vectors, so a positive J favours parallel spins. There are 4 couplings, out to 9.0 Å, which take in those of longer bonds. Of the couplings, 3 are too small to tell from none, and taken as none. The fit misses the energies by 31 meV per spin, where those energies span 190 meV per spin. The spins are Pu 5.0 μB, by the orders' net moments. Spin–orbit coupling is left out, and the functional describes the f moments of Pu badly, so what follows may be far from the truth.", "The chief couplings in meV, each with the first atom's number of such neighbours: Pu–Pu −35.6 (4 at 8.11 Å).", "All of one atom's couplings add up to: Pu −142 meV.", "Cooled in UppASD, the model ends in a spiral or canted state, 140 meV per spin below this order. In that state the Pu–Pu pairs at 8.11 Å that are parallel in this order have a mean cosine of −1.00.", "In a classical Monte Carlo (UppASD) the cooled state orders at 250 K, against 534 K in mean field. That state isn't the collinear order that was calculated. In one direction its order has next to no stiffness, since its layers or chains are hardly coupled or since couplings cancel, and a lone layer or chain of such spins never quite orders. So the Monte Carlo's figure is only an estimate: the temperature at which the order spreads across the finite sample that was simulated, or across one of its layers. Whether and where the real crystal orders would depend on its anisotropy and on quantum fluctuations, which are left out. The Curie–Weiss temperature is −551 K for these classical spins.", "The remaining notes are on the crystal's structure and ground state.", "The ground state's moments on plutonium are the spins alone, without the orbital moments that spin–orbit coupling brings. The real moments on plutonium, and their order, may be quite different, or they may vanish.", "The magnetic order is undecided, since an order that lay near or below parallel spins in rougher runs has no final run on this structure.", "A distortion to a lower symmetry shifts atoms by up to 0.01 Å, which is averaged out in the structure that is given."]}, "run_times": {"this_property": ["r²SCAN single point, 10 runs (16 atoms, spin-polarised): from 98 s to 2.6 min (both of those: 64 k-points) on 4 vCPUs (Intel Xeon), summing to 20 min.", "r²SCAN single point, 4 runs (32 atoms, spin-polarised): from 91 s (36 k-points) to 7.7 min (32 k-points) on 16 vCPUs (Intel Xeon), summing to 19 min.", "UppASD, classical Heisenberg Monte Carlo temperature scan with the model's ground state (2 spins and 4 couplings per cell, supercells of some thousands of spins): 28 s on 16 vCPUs (Intel Xeon).", "Together these used 6.4 vCPU-hours."]}}